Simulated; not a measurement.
{"formula": "MgZnSe2", "space_group": "Pmn2_1", "property": "self-trapping of a carrier as a small polaron", "of": {"carrier": "electron"}, "method": {"name": "r²SCAN+rVV10 supercell at one k-point, searched from several distortions in PBEsol, with the carrier's self-interaction avoided by taking its energy from an orbital of the distorted, neutral cell and its forces from a run with a twentieth of it", "program": "VASP 6.6.1, with our DFT code for the permittivities", "known_error": "In 34 cases in oxides and halides, of which only three were free holes, it agreed with measurement on whether a carrier traps itself."}, "notes": ["A starting distortion around a single atom was calculated for Zn, and for no other element.", "The remaining notes are on the crystal's structure and ground state.", "The gap in r²SCAN+rVV10 is typically 20 to 30% too narrow, by our tests."], "caution": "Some of these results are doubtful; see the notes after them.", "values": {"trapping_energy_eV": 0.0}, "structure": {"cell": {"a": 4.08, "b": 8.203, "c": 5.783}, "sites": [["Mg", "2a", 0, 0.1315, 0], ["Zn", "2a", 0, 0.6188, 0.004], ["Se", "2a", 0, 0.3832, 0.264], ["Se", "2a", 0, 0.8679, 0.2374]], "relaxed_in": "r²SCAN+rVV10", "starting_structure": "a calculated one from the Alexandria database"}, "ground_state": {"method": "r²SCAN+rVV10", "program": "our DFT code", "energy_above_hull_meV_per_atom": 25, "magnetic_order": "none"}, "notes_on_the_results": {"notes": ["The supercell has 48 atoms, and its images lie 10.0 Å apart. In that cell, at one mean-value k-point, away from Γ, VASP relaxed two starting distortions with PBEsol, in which none bound the electron, and then the likeliest of them with r²SCAN+rVV10. In r²SCAN+rVV10, at that k-point, the undistorted cell's lowest empty orbital is 59% on Se, 34% on Zn and 7% on Mg, counting only what lies within spheres about the atoms, which would miss much of it if it is s-like.", "No self-trapped electron was found. From the likeliest starting structure it spread too far to count as localised in both functionals, even when the forces that it exerts on the atoms were artificially increased. So the trapping energy is given as 0. A large polaron, wider than the cell, isn't ruled out.", "Another form of this crystal is 1 meV per atom lower, so this one may be unstable to a distortion that this supercell can't hold."]}, "run_times": {"this_property": ["Our DFT code, r²SCAN single point, 2 runs (8 atoms): 10 s (48 k-points) and 13 s (210 k-points) on 4 vCPUs.", "Our DFT code, r²SCAN single point with band energies, 2 runs (8 atoms, 48 k-points): 6 s (bands at 4 k-points) and 13 s (bands at 87 k-points) on 4 vCPUs (AMD EPYC).", "Our DFT code, r²SCAN DFPT Γ-point phonons, permittivity and Born charges with their ground state (8 atoms, 80 k-points, 350-point k-mesh for the density and further k-points of its own for the field's response): 2.2 min on 4 vCPUs (AMD EPYC 9R45).", "pydefect, finite-size charge corrections: 2 s on 4 vCPUs (AMD EPYC)."]}}